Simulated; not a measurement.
{"formula": "VS2", "space_group": "Fmm2", "property": "spontaneous polarisation and its reversal", "method": {"name": "r²SCAN+rVV10, with a search for a non-polar structure from which the Berry phase could be followed, at 0 K", "program": "The DFT code, with our own scripts for that search", "known_error": "The error of these figures isn't known, since our tests against measurement counted no such run."}, "notes": ["References were sought only in the cell of the crystal's magnetic order. An antipolar order that needs a larger cell wasn't tried, and could lie far lower, even below the crystal.", "The remaining notes are on the crystal's structure and ground state.", "r²SCAN+rVV10 can choose the wrong magnetic order, or give one to a crystal that really has none."], "caution": "Some of these results are doubtful; see the notes after them.", "values": {"spontaneous_polarisation_μC_per_cm2": null, "switching_barrier_upper_bound_meV_per_atom": null, "polar_well_depth_upper_bound_meV_per_atom": null, "ideal_switching_field_upper_bound_MV_per_cm": null}, "structure": {"cell": {"a": 3.181, "b": 12.305, "c": 5.487}, "sites": [["V", "4a", 0, 0, 0], ["S", "8c", 0, 0.1203, 0.3336]], "relaxed_in": "r²SCAN+rVV10", "starting_structure": "a calculated one from the Open Quantum Materials Database"}, "ground_state": {"method": "r²SCAN+rVV10", "program": "dft", "energy_above_hull_meV_per_atom": 18, "magnetic_order": "antiferromagnetic"}, "notes_on_the_results": {"notes": ["This run failed a check, so its figures are only in these notes, as calculated, and aren't given as values. In r²SCAN+rVV10 the crystal's own gap is only 0.14 eV, under our limit of 0.15 eV, below which a Berry phase may not be converged.", "No polarisation or barrier is given. The reference is a non-polar structure halfway to the reversed crystal, but it came out with no gap, or nearly none, which in a magnet may be a failing of the calculation. Each atom is taken straight to a nearby place of its kind in the reversed copy, so routes on which a group turns far, and most on which layers slide, aren't tried.", "Relaxed with its symmetry held, the reference has space group Fmmm, and came out 627 meV per atom above the crystal.", "With its own axes and origin, it has a = 3.212 Å, b = 5.731 Å and c = 12.708 Å, with V at 4a (0, 0, 0) and S at 8i (0, 0, 0.3718).", "The reference lies so high that it says little of how firmly the crystal is polar, and no depth is given for the polar well.", "The remaining notes are on the crystal's structure and ground state.", "The crystal's relaxation moved far from the starting structure.", "Calculated moments can open a gap as narrow as this crystal's in one that is really a metal, as r²SCAN's do in TaSe₂, though a real gap may also be wider."]}, "run_times": {"this_property": ["r²SCAN+rVV10 relaxation, 3 runs (6 atoms, spin-polarised): from 13 s (200 k-points, 9 steps) to 15 s (810 k-points, 6 steps) on 16 vCPUs (AMD EPYC), summing to 42 s."]}}